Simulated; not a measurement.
{"material": "amorphous SiO₂/largely crystalline HfO₂ with an oxide layer of 50% Dy and 50% Ga", "family": "dipole layers between amorphous silica and largely crystalline hafnia", "design": {"dopant": "Ga", "codopant": "Dy", "share": 50}, "added_cations_1e14_per_cm2": {"Dy": 3.63, "Ga": 3.63}, "method": "Learned potentials made this structure. NEP89 quenched the two films, and PET-MAD relaxed them, and then, with every mass set to 25 u, melted the middle of the stack at 5000 K, held it at 3200 K for 4.5 ps, cooled it to 1400 K in 9 ps and then to 100 K, and relaxed it. r²SCAN in our DFT code at 500 eV (PAW, Γ point, dipole correction) then relaxed it for up to 12 steps, towards 0.12 eV/Å. Atoms tagged 0 stayed where the potentials put them, and those tagged 2 moved as one body. The undoped stacks' and crystalline oxides' values were calculated beforehand in our DFT code, with the same PAW files. A threshold shift is the vacuum step of a blank, which is the same stack with a layer of HfO₂, less this stack's. The learned potential is poor for open 4f shells, so it melted Y in place of Dy, and only the DFT relaxation tells the two apart. There Dy is trivalent, with its 4f electrons held in the core, so their levels are left out of the gap.", "check_against_measurements": "This method missed its check: for six elements, differences between mean shifts were 0.32 V off, where 0.25 was allowed and predicting no change gives 0.44. That supports a large change's direction, and not its size. The other quantities are unchecked. Measured with Dy alone, in other stacks: about −0.25 V from a 1 nm cap, of which an unknown share reached the interface (Van Elshocht et al., Journal of Vacuum Science and Technology B 27, 209, 2009). No measured shift was compared for Ga.", "limits": "There is no silicon channel, gate metal or fixed charge, and the layer was put at the interface by hand. The potentials have no explicit long-range electrostatics. PET-MAD's energies favour large dipoles more than r²SCAN's do, so it probably exaggerates differences between layers. The slab's free faces can set its gap. The melt's height is fixed by an assumed volume for each oxide, which the added thickness mostly repeats.", "note": "This is one small glass. Its step scatters from glass to glass by 0.6 to 1.2 V, depending on the layer, so only the mean of many is a prediction. A state's shares are as our DFT code divides it among the atoms, and another division would give other shares.", "caution": "Some of these results are doubtful; see the notes after them.", "zero_of_the_shifts": "The blank only adds HfO₂ to HfO₂, which should shift nothing, yet its vacuum step lies 0.26 ± 0.05 V from that of the stack with no layer, for an unknown cause. So the zero of these shifts is unsure by about that much, and those from the blank were mostly more negative than the measured ones. This layer's mean shift is negative from the blank and positive from the stack with no layer, so the calculation doesn't show which way it moves a threshold.", "threshold_shift_of_all_cells_V": {"mean": -0.204, "standard_error": 0.069, "cells": 127, "mean_from_the_stack_with_no_layer": 0.061}, "r2SCAN": {"vacuum_step_hafnia_less_silica_eV": -0.488, "slab_gap_eV": 3.65, "highest_filled_state_shares": {"O": 0.93, "Si": 0.0, "Hf": 0.07, "Ga": 0.0, "Dy": 0.0}, "lowest_empty_state_shares": {"O": 0.6, "Si": 0.04, "Hf": 0.16, "Ga": 0.09, "Dy": 0.12}, "threshold_shift_V": -0.851, "largest_force_left_eV_per_angstrom": 0.092, "dopants": {"Dy": {"effective_coordination_number": 5.15, "oxygen_bond_angstrom": 2.253, "share_of_its_oxygens_on_Si": 0.47, "share_of_its_oxygens_on_Hf": 0.63}, "Ga": {"effective_coordination_number": 3.93, "oxygen_bond_angstrom": 1.848, "share_of_its_oxygens_on_Si": 0.4, "share_of_its_oxygens_on_Hf": 0.53}}, "Si_O_Si_bridges": 41, "oxygens_on_one_Si": 14, "O_O_bonds": 0}, "structure_from_the_learned_potentials": {"cell_angstrom": [10.5, 10.5, 29.0], "elements": "O Si O O O O Si O O O Si O O O Si O O Si O Si O Si O O O Si O Si Si O Si Si O O O O Si O O O O O Si O O O O O Si Si Si Si O O O O O O O O Si O O Si Si Si O O Si O Si O Hf O O O Hf Hf Hf O O O Hf Hf O O O Hf Hf O O Hf O O O O Hf O O Hf Hf Hf O O O O O O Hf O Hf O O O O O Hf O Hf Hf O Hf O Hf O O O O O O Hf O Hf O O O O O Hf Hf O O O O O Ga O O Dy O Dy Ga Ga O O O Ga O Dy Dy O O O O", "tags": "10101111011001011011101010001011110111000010000100101010010000010110110022222221112212211212111112211222112221112121212121212121221122121211121111111111111111111111", "positions_angstrom": [[2.563, 2.939, 13.869], [9.276, 6.598, 8.765], [1.455, 0.01, 10.498], [2.996, 5.014, 5.048], [9.324, 1.004, 10.248], [6.957, 7.654, 12.267], [2.108, 5.514, 16.958], [0.715, 8.852, 13.907], [1.563, 6.036, 6.779], [8.518, 6.657, 10.28], [0.278, 1.042, 10.98], [9.256, 2.443, 7.332], [2.486, 1.594, 8.772], [4.913, 4.71, 14.244], [8.118, 1.306, 7.221], [7.742, 9.446, 10.367], [4.217, 7.276, 14.015], [5.619, 5.34, 8.319], [4.037, 0.793, 10.879], [2.899, 0.406, 9.803], [4.986, 1.805, 13.132], [3.418, 9.474, 7.302], [4.016, 5.594, 11.979], [8.483, 7.932, 8.246], [7.019, 1.791, 19.428], [4.455, 5.193, 5.751], [5.246, 6.572, 5.388], [1.819, 4.564, 6.115], [3.609, 1.695, 14.031], [4.248, 5.209, 7.409], [1.605, 4.138, 14.374], [1.11, 3.902, 10.139], [2.292, 5.512, 13.866], [0.162, 4.962, 10.861], [0.328, 7.123, 8.711], [7.96, 3.923, 13.231], [9.78, 8.22, 13.656], [2.69, 4.314, 10.114], [0.644, 3.569, 8.619], [4.739, 2.2, 7.465], [10.146, 8.079, 6.337], [4.772, 8.794, 6.726], [8.051, 8.043, 11.17], [6.522, 4.073, 7.8], [7.016, 1.912, 6.187], [3.622, 9.763, 8.905], [6.17, 6.789, 7.847], [6.706, 1.216, 11.173], [5.922, 2.996, 6.709], [5.887, 7.631, 6.473], [7.75, 0.576, 10.08], [8.675, 8.676, 6.821], [2.841, 4.599, 18.137], [8.685, 10.321, 6.87], [0.937, 2.504, 10.966], [0.257, 4.085, 6.012], [2.465, 3.141, 6.636], [8.546, 8.812, 14.558], [2.119, 8.528, 7.155], [7.323, 1.287, 8.636], [10.026, 3.853, 7.466], [3.101, 0.407, 6.569], [5.366, 3.873, 5.449], [4.147, 4.6, 10.741], [0.922, 7.451, 7.218], [5.184, 1.733, 11.52], [4.942, 3.224, 10.994], [9.201, 5.213, 7.866], [3.873, 5.751, 13.56], [5.205, 5.415, 9.834], [3.167, 1.871, 7.317], [7.318, 8.254, 5.983], [9.703, 2.382, 22.423], [8.348, 9.386, 23.883], [3.097, 5.881, 23.893], [8.348, 5.881, 23.884], [9.716, 5.88, 22.416], [7.046, 4.129, 23.522], [9.715, 9.383, 22.414], [6.925, 9.507, 19.486], [1.787, 9.026, 19.269], [9.16, 6.359, 17.924], [1.801, 7.631, 23.523], [7.053, 7.632, 23.514], [9.738, 9.282, 20.156], [8.289, 0.646, 21.933], [5.898, 2.384, 23.951], [7.372, 2.224, 17.361], [0.149, 7.6, 19.091], [3.039, 4.124, 21.942], [1.466, 4.349, 15.99], [1.793, 0.634, 23.53], [8.786, 3.555, 17.99], [6.071, 0.68, 17.342], [1.651, 6.523, 19.956], [9.631, 6.31, 20.37], [2.56, 0.659, 19.778], [0.645, 2.382, 23.952], [5.568, 4.129, 22.138], [6.709, 4.228, 14.87], [2.146, 4.534, 20.055], [4.463, 5.882, 22.42], [0.32, 4.129, 22.14], [5.908, 5.887, 23.943], [4.904, 9.16, 15.598], [1.721, 2.502, 19.986], [3.052, 7.634, 21.938], [5.567, 0.636, 22.138], [4.451, 2.383, 22.429], [0.215, 0.887, 15.204], [8.531, 0.32, 19.775], [4.05, 5.741, 20.223], [5.909, 9.38, 23.944], [9.104, 0.967, 17.894], [5.578, 7.633, 22.126], [9.588, 2.048, 20.307], [7.046, 0.634, 23.522], [4.274, 1.921, 20.217], [4.463, 9.383, 22.422], [0.665, 10.187, 16.758], [3.089, 2.385, 23.911], [3.296, 7.765, 19.845], [8.29, 4.123, 21.934], [8.576, 5.084, 19.308], [0.656, 5.885, 23.947], [0.289, 4.425, 19.186], [3.097, 9.385, 23.894], [3.766, 0.328, 18.199], [0.319, 0.636, 22.139], [3.038, 0.645, 21.943], [8.887, 7.271, 16.218], [4.206, 9.565, 20.359], [1.795, 4.129, 23.529], [8.34, 2.384, 23.902], [1.238, 0.967, 18.127], [0.33, 7.632, 22.13], [4.729, 7.637, 18.404], [8.303, 7.634, 21.929], [5.461, 0.53, 19.358], [0.012, 2.528, 18.683], [6.206, 3.913, 16.921], [0.655, 9.379, 23.945], [6.844, 6.108, 19.133], [9.972, 8.705, 17.263], [7.18, 8.016, 16.833], [6.573, 7.928, 18.576], [0.129, 3.903, 13.756], [4.022, 1.65, 15.567], [6.393, 7.998, 14.405], [2.284, 9.311, 16.129], [9.273, 2.212, 13.924], [4.482, 0.188, 16.491], [3.443, 8.003, 15.617], [3.469, 6.274, 16.387], [9.844, 6.701, 14.279], [10.382, 0.76, 12.54], [1.138, 0.078, 13.758], [7.719, 2.402, 15.379], [4.97, 5.393, 18.136], [9.388, 5.408, 12.481], [1.131, 6.687, 17.38], [9.47, 8.126, 12.051], [7.371, 6.064, 15.135], [2.855, 0.379, 13.488]]}, "structure_after_r2SCAN": {"cell_angstrom": [10.5, 10.5, 29.0], "elements": "O Si O O O O Si O O O Si O O O Si O O Si O Si O Si O O O Si O Si Si O Si Si O O O O Si O O O O O Si O O O O O Si Si Si Si O O O O O O O O Si O O Si Si Si O O Si O Si O Hf O O O Hf Hf Hf O O O Hf Hf O O O Hf Hf O O Hf O O O O Hf O O Hf Hf Hf O O O O O O Hf O Hf O O O O O Hf O Hf Hf O Hf O Hf O O O O O O Hf O Hf O O O O O Hf Hf O O O O O Ga O O Dy O Dy Ga Ga O O O Ga O Dy Dy O O O O", "tags": "10101111011001011011101010001011110111000010000100101010010000010110110022222221112212211212111112211222112221112121212121212121221122121211121111111111111111111111", "positions_angstrom": [[2.681, 2.923, 13.87], [9.276, 6.598, 8.765], [1.468, -0.005, 10.476], [2.996, 5.014, 5.048], [9.349, 1.014, 10.236], [7.066, 7.656, 12.328], [2.338, 5.433, 17.003], [0.863, 8.828, 13.858], [1.563, 6.036, 6.779], [8.547, 6.657, 10.279], [0.302, 1.029, 10.975], [9.256, 2.443, 7.332], [2.486, 1.594, 8.772], [5.073, 4.66, 14.261], [8.118, 1.306, 7.221], [7.822, 9.433, 10.381], [4.389, 7.231, 14.059], [5.619, 5.34, 8.319], [4.044, 0.809, 10.871], [2.91, 0.407, 9.804], [5.073, 1.787, 13.118], [3.418, 9.474, 7.302], [4.098, 5.54, 12.016], [8.483, 7.932, 8.246], [7.26, 1.664, 19.423], [4.455, 5.193, 5.751], [5.246, 6.572, 5.388], [1.819, 4.564, 6.115], [3.713, 1.668, 14.04], [4.248, 5.209, 7.409], [1.748, 4.128, 14.413], [1.135, 3.896, 10.143], [2.448, 5.501, 13.935], [0.202, 4.96, 10.869], [0.328, 7.123, 8.711], [8.1, 3.863, 13.243], [9.927, 8.192, 13.651], [2.72, 4.297, 10.128], [0.644, 3.569, 8.619], [4.739, 2.2, 7.465], [10.146, 8.079, 6.337], [4.772, 8.794, 6.726], [8.128, 8.031, 11.202], [6.522, 4.073, 7.8], [7.016, 1.912, 6.187], [3.622, 9.763, 8.905], [6.17, 6.789, 7.847], [6.723, 1.178, 11.156], [5.922, 2.996, 6.709], [5.887, 7.631, 6.473], [7.781, 0.56, 10.078], [8.675, 8.676, 6.821], [3.074, 4.497, 18.155], [8.685, 10.321, 6.87], [0.956, 2.493, 10.963], [0.257, 4.085, 6.012], [2.465, 3.141, 6.636], [8.719, 8.773, 14.584], [2.119, 8.528, 7.155], [7.323, 1.287, 8.636], [10.026, 3.853, 7.466], [3.101, 0.407, 6.569], [5.366, 3.873, 5.449], [4.183, 4.58, 10.755], [0.922, 7.451, 7.218], [5.218, 1.722, 11.504], [4.997, 3.21, 10.964], [9.201, 5.213, 7.866], [4.029, 5.716, 13.603], [5.21, 5.417, 9.83], [3.167, 1.871, 7.317], [7.318, 8.254, 5.983], [9.948, 2.261, 22.44], [8.594, 9.265, 23.9], [3.343, 5.761, 23.91], [8.593, 5.76, 23.902], [9.961, 5.76, 22.433], [7.292, 4.008, 23.539], [9.961, 9.262, 22.431], [7.16, 9.408, 19.468], [2.02, 8.928, 19.386], [9.404, 6.238, 17.892], [2.046, 7.51, 23.54], [7.298, 7.511, 23.531], [9.963, 9.177, 20.174], [8.535, 0.525, 21.95], [6.144, 2.263, 23.968], [7.598, 2.121, 17.362], [0.394, 7.506, 19.142], [3.285, 4.003, 21.959], [1.652, 4.289, 16.035], [2.039, 0.513, 23.547], [9.016, 3.436, 18.004], [6.235, 0.644, 17.326], [1.895, 6.409, 19.991], [9.863, 6.211, 20.373], [2.772, 0.541, 19.814], [0.891, 2.261, 23.97], [5.814, 4.009, 22.155], [6.865, 4.16, 14.9], [2.378, 4.425, 20.081], [4.709, 5.761, 22.438], [0.565, 4.008, 22.157], [6.153, 5.766, 23.96], [5.065, 9.106, 15.655], [1.959, 2.399, 19.986], [3.297, 7.513, 21.956], [5.813, 0.515, 22.155], [4.697, 2.262, 22.447], [0.379, 0.872, 15.197], [8.766, 0.218, 19.792], [4.3, 5.622, 20.232], [6.154, 9.26, 23.961], [9.345, 0.847, 17.879], [5.824, 7.513, 22.144], [9.837, 1.926, 20.319], [7.292, 0.514, 23.539], [4.516, 1.8, 20.24], [4.708, 9.263, 22.439], [0.791, 10.152, 16.759], [3.335, 2.264, 23.928], [3.538, 7.653, 19.878], [8.536, 4.002, 21.951], [8.826, 4.995, 19.291], [0.902, 5.765, 23.964], [0.52, 4.324, 19.195], [3.342, 9.264, 23.912], [3.962, 0.215, 18.233], [0.565, 0.515, 22.156], [3.284, 0.525, 21.961], [9.104, 7.209, 16.235], [4.469, 9.442, 20.374], [2.04, 4.008, 23.546], [8.585, 2.263, 23.919], [1.449, 0.835, 18.158], [0.576, 7.512, 22.147], [4.957, 7.536, 18.411], [8.548, 7.513, 21.946], [5.679, 0.421, 19.357], [0.247, 2.427, 18.7], [6.435, 3.83, 16.941], [0.901, 9.258, 23.963], [7.084, 6.016, 19.126], [10.19, 8.607, 17.283], [7.378, 7.918, 16.829], [6.797, 7.825, 18.584], [0.262, 3.933, 13.803], [4.136, 1.599, 15.571], [6.56, 7.954, 14.501], [2.423, 9.26, 16.144], [9.449, 2.204, 13.938], [4.623, 0.15, 16.511], [3.609, 7.949, 15.678], [3.691, 6.195, 16.414], [10.03, 6.677, 14.278], [10.445, 0.715, 12.533], [1.252, 0.058, 13.739], [7.899, 2.324, 15.373], [5.192, 5.305, 18.142], [9.465, 5.389, 12.536], [1.388, 6.62, 17.443], [9.566, 8.088, 12.053], [7.562, 5.981, 15.125], [2.962, 0.367, 13.465]]}, "notes_on_the_results": {"known_limit": "Where our DFT code holds a lanthanide's 4f shell in the core, it uses pslibrary's PAW files with an added f projector. That projector was set by agreement with VASP, so a repeat in VASP isn't wholly independent. "}, "run_times": ["melt and quench of 2 cells with the learned potential PET-MAD, 64 runs (164 atoms): 2,379 to 7,115 s each on 4 vCPUs (AMD EPYC, Intel Xeon).", "r²SCAN relaxation in our DFT code, 128 runs (164 atoms): 133 to 1,207 s each on 16 vCPUs (AMD EPYC, Intel Xeon).", "HSE06 single point in our DFT code, 4 runs (164 atoms): 446 to 975 s each on 16 vCPUs (AMD EPYC, Intel Xeon)."]}